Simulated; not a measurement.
{"material": "amorphous Al₆₈Hf₁₉Si₁₃ oxide", "family": "amorphous high-κ oxides", "design": {"base": "Al", "second": "Hf", "second_percent": 19, "third": "Si", "third_percent": 13, "fourth": null, "fourth_percent": 0, "nitrogen": 0}, "nominal_atomic_percent": {"Al": 25.56, "Hf": 7.14, "O": 62.41, "Si": 4.89}, "method": "One cell of this glass, which learned potentials quenched from the melt and DFT then relaxed. One cell's values scatter about the glass's. Springs kept the hot anions from pairing. So fast a quench leaves more disorder than a real glass has, and the composition may really crystallise or unmix. VASP then calculated the cells in r²SCAN+rVV10 at one k-point, without spin. A cell counts as relaxed if no force is over 0.15 eV/Å. A learned potential proposes how the ions follow a strain or a field, and directions in which it slides are pinned. That can leave one cell's modulus a fifth too high. The moduli are Voigt's averages, an upper bound. Neighbours are counted within 1.32 times the cation's usual distance to its three nearest anions, and their means are over the cations. The mean bond length averages each kind of bond's median. The formation energy is from the elements' crystals and molecules, whose runs had their own cutoff and k-meshes, with no correction. The electrons' responses are plain r²SCAN's. The spectrum is of independent electrons on a finer mesh, with the empty bands raised by HSE06's shift. Tauc's line is fitted where α is 30,000 to 200,000 per cm, and no gap is given where it ends well below the cells' lowest transitions. The index is at 633 nm, from ε∞ in a finite field, with that spectrum's dispersion.", "check_against_measurements": {"summary": "Against measurements on dense films and bulk glasses of oxides and oxynitrides, this method's mean error, and its root-mean-square error in a change, were: density 1% low and 5% (45 cases); Young's modulus 18% low and 21% (29 cases); index 1% high and 3% (34 cases); dielectric constant κ 3% low and 37% (76 cases); Tauc gap 13% low and 23% (31 cases, and 1 with no value). Over amorphous materials of all sorts, they were 1% high and 2% for 50 bond lengths, and 1% high and 13% for 53 coordination numbers. No formation energy or thermal conductivity was compared.", "properties": {"density": {"bar": "met", "least_change_taken_as_resolved": "12%"}, "Young's modulus": {"bar": "missed, with an error in a change of 21% (23% among films), against a bar of 11% and 64% for predicting no change", "least_change_taken_as_resolved": "26%"}, "refractive index": {"bar": "missed, with an error in a change of 4.1% among films, against a bar of 3.5% and 19% for predicting no change", "least_change_taken_as_resolved": "7%"}, "dielectric constant κ": {"bar": "missed, with an error in a change of 37% (45% among films), against a bar of 15% and 90% for predicting no change", "least_change_taken_as_resolved": "57%"}, "Tauc gap": {"bar": "missed, with an error in a change of 23%, against a bar of 9% and 39% for predicting no change", "least_change_taken_as_resolved": "26%"}, "mean bond length": {"bar": "missed, with an error in a change of 2.7% among films, against a bar of 2% and 22% for predicting no change", "least_change_taken_as_resolved": "4%"}, "mean coordination number": {"bar": "missed, with an error in a change of 13% (15% among films), against a bar of 10% and 69% for predicting no change", "least_change_taken_as_resolved": "17%"}}}, "atoms_in_the_cell": {"Al": 26, "Hf": 8, "O": 65, "Si": 5}, "density_g_per_cm3": 4.636, "youngs_modulus_gpa": 135.761, "mean_coordination": 4.795, "mean_bond_length_angstrom": 1.867, "formation_energy_ev_per_atom": -3.292, "static_dielectric_constant": 10.795, "refractive_index": 1.758, "tauc_gap_ev": 6.042, "bulk_modulus_gpa": 107.75, "shear_modulus_gpa": 52.621, "electronic_dielectric_constant": 3.034, "hse06_gap_between_levels_at_gamma_ev": 5.396, "failures": [], "structure_from_the_learned_potential": {"cubic_cell_side_angstrom": 10.632, "positions_angstrom": {"Al": [[1.757, 5.348, 3.457], [0.301, 2.237, 6.059], [9.937, 9.695, 7.023], [6.481, 9.273, 3.575], [9.428, 4.875, 3.111], [4.018, 0.217, 7.33], [0.026, 2.373, 2.955], [7.086, 8.059, 6.327], [6.804, 6.514, 3.595], [0.936, 9.056, 9.669], [2.243, 8.102, 6.185], [8.173, 5.659, 0.648], [6.542, 2.37, 7.562], [6.626, 9.93, 8.511], [8.644, 0.11, 1.628], [4.131, 3.227, 4.016], [1.155, 4.391, 9.654], [3.899, 2.782, 9.362], [7.734, 0.094, 5.98], [9.374, 7.704, 4.666], [2.545, 3.379, 1.45], [1.354, 1.569, 8.338], [5.244, 6.611, 0.968], [0.299, 1.484, 0.173], [7.611, 8.544, 0.217], [10.27, 7.735, 1.869]], "Hf": [[4.154, 7.566, 8.319], [2.974, 4.663, 6.897], [9.449, 6.739, 8.413], [5.515, 1.599, 1.817], [7.514, 3.219, 4.565], [3.544, 8.137, 3.121], [0.366, 10.259, 4.201], [2.302, 6.848, 0.483]], "O": [[6.682, 9.505, 5.329], [10.414, 8.487, 3.476], [2.774, 4.148, 8.878], [8.182, 10.114, 7.541], [5.749, 0.587, 7.644], [9.387, 6.138, 1.852], [4.761, 9.966, 3.555], [5.244, 3.132, 8.409], [3.301, 8.751, 1.087], [3.935, 2.732, 0.555], [4.109, 3.865, 5.57], [6.507, 6.543, 5.556], [4.934, 5.752, 7.462], [1.539, 2.975, 7.03], [7.323, 1.738, 5.915], [3.122, 1.298, 8.506], [1.544, 4.959, 5.251], [0.639, 8.195, 0.529], [1.416, 6.787, 2.418], [10.53, 5.709, 7.109], [2.356, 9.994, 3.753], [3.448, 9.147, 7.016], [4.648, 9.389, 9.337], [9.142, 1.445, 0.375], [4.743, 0.183, 0.83], [8.877, 8.986, 1.349], [7.322, 10.03, 10.086], [2.62, 6.669, 7.183], [7.082, 0.127, 2.551], [10.093, 0.552, 2.571], [7.678, 5.948, 7.792], [2.735, 7.357, 4.672], [1.929, 4.778, 0.571], [4.293, 6.557, 10.121], [7.891, 7.922, 3.712], [0.737, 9.019, 5.969], [1.173, 2.2, 1.535], [10.304, 8.644, 8.487], [6.766, 2.316, 0.588], [7.757, 5.068, 3.825], [3.032, 4.144, 2.994], [5.869, 8.323, 0.792], [6.758, 3.987, 6.366], [3.718, 1.665, 3.226], [6.164, 8.305, 7.787], [0.942, 0.196, 9.795], [7.875, 2.328, 8.736], [8.552, 4.092, 0.038], [9.796, 3.586, 5.664], [9.323, 10.414, 5.3], [5.504, 7.702, 3.383], [0.61, 2.707, 9.56], [8.196, 7.032, 10.162], [0.152, 5.814, 9.6], [3.702, 0.801, 5.673], [3.829, 6.444, 1.968], [8.894, 7.93, 6.357], [5.842, 2.964, 3.483], [2.333, 8.022, 9.361], [9.961, 6.008, 4.548], [0.74, 1.684, 4.458], [6.688, 5.915, 1.634], [8.954, 2.996, 3.131], [0.43, 4.2, 3.017], [0.183, 0.814, 7.182]], "Si": [[3.62, 0.327, 4.163], [4.602, 9.346, 0.297], [10.597, 5.021, 5.709], [8.064, 2.596, 10.291], [6.431, 5.492, 6.873]]}}, "structure_relaxed_by_dft": {"cubic_cell_side_angstrom": 10.584, "positions_angstrom": {"Al": [[1.81, 5.447, 3.516], [0.29, 2.194, 6.042], [9.88, 9.646, 6.991], [6.456, 9.233, 3.558], [9.421, 4.873, 3.109], [3.998, 0.204, 7.29], [0.066, 2.407, 2.95], [7.052, 8.004, 6.317], [6.76, 6.48, 3.614], [0.935, 9.057, 9.607], [2.216, 8.012, 6.086], [8.123, 5.62, 0.646], [6.526, 2.37, 7.502], [6.57, 9.888, 8.49], [8.593, 0.117, 1.609], [4.129, 3.212, 4.022], [1.148, 4.381, 9.621], [3.904, 2.766, 9.338], [7.666, 0.08, 5.963], [9.357, 7.68, 4.672], [2.552, 3.403, 1.502], [1.344, 1.557, 8.323], [5.182, 6.553, 0.942], [0.308, 1.488, 0.202], [7.567, 8.504, 0.223], [10.233, 7.704, 1.847]], "Hf": [[4.12, 7.535, 8.261], [2.96, 4.61, 6.886], [9.421, 6.724, 8.392], [5.473, 1.668, 1.768], [7.518, 3.191, 4.53], [3.514, 8.112, 3.066], [0.342, 10.219, 4.164], [2.215, 6.812, 0.421]], "O": [[6.622, 9.44, 5.321], [10.357, 8.452, 3.449], [2.768, 4.112, 8.858], [8.129, 10.041, 7.514], [5.728, 0.587, 7.583], [9.327, 6.118, 1.846], [4.73, 9.907, 3.54], [5.264, 3.119, 8.413], [3.266, 8.727, 1.067], [3.94, 2.747, 0.584], [4.117, 3.798, 5.591], [6.446, 6.5, 5.543], [4.898, 5.709, 7.446], [1.512, 2.936, 7.022], [7.29, 1.723, 5.87], [3.12, 1.294, 8.472], [1.537, 4.898, 5.281], [0.621, 8.238, 0.515], [1.349, 6.775, 2.342], [10.454, 5.563, 7.164], [2.34, 9.915, 3.775], [3.429, 9.086, 6.894], [4.617, 9.395, 9.255], [9.104, 1.444, 0.362], [4.752, 0.185, 0.838], [8.819, 8.941, 1.36], [7.287, 10.002, 10.055], [2.591, 6.624, 7.122], [7.053, 0.143, 2.561], [10.064, 0.559, 2.533], [7.641, 5.918, 7.779], [2.629, 7.172, 4.551], [1.931, 4.742, 0.579], [4.229, 6.53, 10.05], [7.853, 7.884, 3.739], [0.694, 8.911, 5.906], [1.202, 2.204, 1.547], [10.252, 8.622, 8.447], [6.749, 2.341, 0.533], [7.74, 5.055, 3.829], [3.054, 4.178, 3.029], [5.822, 8.26, 0.743], [6.739, 3.954, 6.334], [3.682, 1.666, 3.202], [6.128, 8.251, 7.777], [0.956, 0.232, 9.742], [7.894, 2.311, 8.639], [8.569, 4.091, 10.563], [9.721, 3.526, 5.628], [9.259, 10.346, 5.278], [5.469, 7.659, 3.343], [0.587, 2.71, 9.529], [8.174, 7.0, 10.118], [0.295, 5.912, 9.609], [3.692, 0.822, 5.647], [3.763, 6.422, 1.937], [8.856, 7.859, 6.367], [5.826, 2.953, 3.46], [2.325, 8.046, 9.274], [9.936, 5.986, 4.578], [0.752, 1.672, 4.44], [6.627, 5.844, 1.604], [8.944, 3.002, 3.077], [0.482, 4.225, 3.045], [0.197, 0.765, 7.147]], "Si": [[3.6, 0.329, 4.143], [4.57, 9.318, 0.272], [10.544, 4.955, 5.721], [8.06, 2.59, 10.199], [6.397, 5.446, 6.865]]}}, "run_times": ["melt and quench on the learned potential PET-MAD-S 1.6 (with VASP's single points, to correct its pressure), 6 runs (101 to 104 atoms): 3,765 to 6,571 s each on 4 vCPUs (AMD EPYC, Intel Xeon).", "r²SCAN+rVV10 relaxation in VASP, 6 runs (101 to 104 atoms): 248 to 556 s each on 16 vCPUs (AMD EPYC).", "r²SCAN response to a field in VASP, 4 runs (101 to 104 atoms): 737 to 932 s each on 16 vCPUs (AMD EPYC, Intel Xeon).", "r²SCAN+rVV10 force constants in VASP, 4 runs (101 to 104 atoms): 593 to 834 s each on 16 vCPUs (AMD EPYC).", "r²SCAN+rVV10 elastic constants in VASP, 6 runs (101 to 104 atoms): 801 to 1,403 s each on 16 vCPUs (AMD EPYC).", "HSE06 levels in VASP, 4 runs (101 to 104 atoms): 109 to 157 s each on 16 vCPUs (AMD EPYC).", "r²SCAN optical spectrum in VASP, 4 runs (101 to 104 atoms): 415 to 581 s each on 16 vCPUs (AMD EPYC)."]}